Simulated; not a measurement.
{"formula": "YCo2Ni", "space_group": "R-3m", "property": "plasma frequency and Fermi velocity", "method": {"name": "r²SCAN", "program": "The DFT code and BoltzTraP2 26.3.1", "known_error": "In our tests on 28 metals, its plasma frequencies missed the measured ones by 13% in the median and were mostly too high, most of all in the magnets Fe and FeSn, at 1.7 and 2.6 times the measured."}, "notes": ["BoltzTraP2 interpolated the bands from 968 irreducible k-points. The sums over the Fermi surface are at 300 K, without spin–orbit coupling. The plasma frequency is Drude's, unscreened. All electrons are taken to have one mean free path λ, which isn't calculated. Correlations that make electrons heavier are left out.", "These are the figures of the magnetic order that is given, and can change much with that order.", "The remaining notes are on the crystal's structure and ground state.", "r²SCAN puts the magnetic metals Cr, Fe and Co too low in energy beside many of their compounds, so one that has been made can seem unstable, most of all where that element is among its competing phases.", "r²SCAN can give a metal moments that are too large, or that the real one lacks, and can choose the wrong order."], "values": {"plasma_frequency_eV": 2.09, "rms_fermi_velocity_1e5_m_per_s": 2.23, "resistivity_times_mean_free_path_1e-16_ohm_m2": 28.1, "lowest_plasma_frequency_eV": 1.11, "highest_plasma_frequency_eV": 2.44, "resistivity_times_mean_free_path_along_best_axis_1e-16_ohm_m2": 21.4, "resistivity_times_mean_free_path_along_worst_axis_1e-16_ohm_m2": 73.8}, "structure": {"cell": {"a": 4.881, "c": 25.151}, "sites": [["Y", "3a", 0, 0, 0], ["Y", "6c", 0, 0, 0.1393], ["Co", "18h", 0.1667, 0.8333, 0.2531], ["Ni", "3b", 0, 0, 0.5], ["Ni", "6c", 0, 0, 0.3332]], "relaxed_in": "r²SCAN", "starting_structure": "a calculated one from the Open Quantum Materials Database"}, "ground_state": {"method": "r²SCAN", "program": "dft", "energy_above_hull_meV_per_atom": 32, "magnetic_order": "antiferromagnetic"}, "notes_on_the_results": {"notes": ["The plasma frequency is 2.44 eV in the ab plane and 1.11 along c, with a root mean square of 2.09. On their own k-mesh, these sums have 0.48 states per eV and atom at the Fermi level.", "The resistivity times λ is 21.4 × 10⁻¹⁶ Ω m² in the ab plane and 73.8 along c, with a harmonic mean of 28.1."]}, "run_times": {"this_property": ["r²SCAN single point with band energies, 9 runs (12 atoms, 500 k-points, spin-polarised): from 30 s (bands at 132 k-points) to 83 s (bands at 323 k-points) on 16 vCPUs, summing to 9.6 min.", "BoltzTraP2, band interpolation and Boltzmann transport, 4 runs (12 atoms): from 8 s (18 bands, 58 irreducible k-points) to 12 s (20 bands, 968 irreducible k-points) on 4 vCPUs (Intel Xeon), summing to 36 s.", "Together these used 2.6 vCPU-hours."]}}